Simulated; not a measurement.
{"formula": "LaIr2GaGe", "space_group": "P4/nmm", "property": "band gap", "method": {"name": "HSE06, without phonons or spin–orbit coupling", "program": "dft", "known_error": "In our tests HSE06 closed several narrow gaps, of up to 0.3 eV, and an optical one of 0.75 eV. A zero can also be false where the real crystal has a lower symmetry."}, "structure": {"origin_choice": 2, "cell": {"a": 4.222, "c": 10.515}, "sites": [["La", "2c", 0.25, 0.25, 0.2517], ["Ir", "2a", 0.75, 0.25, 0], ["Ir", "2c", 0.25, 0.25, 0.6363], ["Ga", "2b", 0.75, 0.25, 0.5], ["Ge", "2c", 0.25, 0.25, 0.8738]], "relaxed_in": "r²SCAN", "starting_structure": "a guess, made by putting other elements into another crystal's structure, and relaxing or resizing it with learned potentials"}, "values": {"band_gap_eV": 0.0, "band_gap_with_spin_orbit_eV": null}, "ground_state": {"method": "r²SCAN", "program": "dft", "energy_above_hull_meV_per_atom": 0, "band_gap_eV": 0.0, "band_gap_with_spin_orbit_eV": 0.0, "magnetic_order": "none"}, "notes_on_the_results": {"notes": ["HSE06 with spin–orbit coupling wasn't run, since so plain a metal would have no gap with it either."]}, "run_times": {"this_property": ["HSE06 single point with band energies (10 atoms, 147 k-points, bands at 7 k-points): 88 s on 16 vCPUs (AMD EPYC)."]}}